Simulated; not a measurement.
{"formula": "Mo3Ga", "space_group": "Pm-3n", "property": "relaxed structure and ground state", "method": {"name": "r²SCAN", "program": "VASP 6.6.1", "in_general": "The crystal is relaxed with density functional theory in VASP, a plane-wave PAW code, using r²SCAN, a meta-GGA functional, with spin. DFT starts from a learned potential's guess (PET-MAD or PET-OMat) where that lies near the starting structure, and from the starting structure too where the guess goes far. A few collinear magnetic orders are tried wherever a moment survives, and the relaxation keeps the starting symmetry unless such an order lowers it. All this is at 0 K, for perfectly ordered crystals, without zero-point energy, spin–orbit coupling, a Hubbard U or long-range dispersion forces. VASP gives the energies, forces and stresses, and our own optimiser moves the atoms and the cell, with the stress corrected for the finite cutoff."}, "structure": {"cell": {"a": 4.941}, "sites": [["Mo", "6c", 0.25, 0, 0.5], ["Ga", "2a", 0, 0, 0]], "relaxed_in": "r²SCAN", "starting_structure": "a measured one from the Crystallography Open Database", "before_relaxation": {"space_group": "Pm-3n", "cell": {"a": 4.945}, "sites": [["Mo", "6c", 0.25, 0, 0.5], ["Ga", "2a", 0, 0, 0]]}}, "values": {"volume_Å3_per_atom": 15.07, "density_g_per_cm3": 9.85, "formation_energy_eV_per_atom": -0.188, "cohesive_energy_eV_per_atom": 5.11, "band_gap_eV": 0.0, "magnetic_order": "none"}, "measured": ["Measured at 300 K: a = 4.945 Å (Routledge et al., Chemistry of Materials, 2021; COD 4003990). The relaxed volume is 0.2% smaller."], "notes_on_the_results": {"notes": ["Relaxed Mo₃Ga: space group Pm-3n, 8 atoms in the primitive cell, 15.07 Å³ per atom, 9.85 g/cm³", "Neighbours: Mo has 10 Mo (2 at 2.47 and 8 at 3.03 Å) and 4 Ga at 2.76 Å. Ga has 12 Mo at 2.76 Å [icosahedron].", "Formation energy: −0.188 eV per atom, from bcc Mo (space group Im-3m) and α-Ga (space group Cmce).", "Cohesive energy: 5.11 eV per atom, from free atoms. The elements' own are Mo 5.61, Ga 2.84. These all leave out spin–orbit coupling, which usually lowers a free atom's energy more than a bound one's, and so would probably lower the crystal's cohesive energy by up to about 0.02 eV per atom.", "Magnetism: no moments. No lower state came from starting with parallel spins.", "Band gap (r²SCAN): none, so it is a metal. The density of states at the Fermi level, averaged over about 0.1 eV, is 0.45 per eV per atom."]}, "run_times": {"this_calculation": ["VASP, r²SCAN single point, 4 runs (8 atoms): from 75 s (256 k-points, light settings) to 2.9 min (256 k-points, spin-polarised, light settings) on 4 vCPUs, summing to 8.3 min.", "The learned potential PET-OMat, finite-difference Hessian to precondition DFT's relaxation (8 atoms): 8 s on 4 vCPUs (Intel Xeon).", "VASP, r²SCAN relaxation (8 atoms, 256 k-points, 2 steps): 3.5 min on 4 vCPUs (AMD EPYC).", "VASP, r²SCAN single point with band energies (8 atoms, 500 k-points, bands at 44 k-points): 4.9 min on 4 vCPUs (AMD EPYC).", "Together these used 67 vCPU-minutes."]}}